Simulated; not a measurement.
{"formula": "C2H10Li2N2O8S2", "space_group": "C2/c", "property": "Bader charges", "method": {"name": "r²SCAN+rVV10, with Bader's analysis of the density", "program": "our DFT code", "known_error": "In our tests on over 100 crystals, our DFT code's and VASP's mean charges of an element differed by 0.01 e in the median, and by about 0.3 e at most, in perchlorates, where our DFT code's match a calculation with all the electrons."}, "notes": ["Sites are numbered by element in the order of the structure's list, and are given only where an element's atoms differ by 0.05 e or more.", "A Bader charge is not an oxidation state: in a salt it's usually smaller, and in an alloy it also counts how the atoms share the space.", "Our own script averages the atoms' charges, and gives any maximum of the density on a bond between two like atoms of a non-metal or metalloid to those atoms.", "The remaining notes are on the crystal's structure and ground state.", "The gap in r²SCAN+rVV10 is typically 20 to 30% too narrow, by our tests."], "values": {"mean_charges_e": {"Li": 0.9, "C": 0.29, "O": -1.45, "N": -1.15, "H": 0.34, "S": 4.07}, "charges_of_unlike_sites_e": {"O1": -1.42, "O2": -1.45, "O3": -1.46, "O4": -1.48, "H1": 0.09, "H2": 0.11, "H3": 0.5, "H4": 0.51, "H5": 0.5}, "mean_basin_volumes_Å3": {"Li": 3.0, "C": 8.1, "O": 16.1, "N": 11.9, "H": 3.7, "S": 3.5}}, "structure": {"cell": {"a": 18.25, "b": 4.819, "c": 10.123, "beta": 99.85}, "sites": [["Li", "8f", 0.2469, 0.0544, 0.1494], ["C", "8f", 0.0127, 0.4904, 0.0753], ["O", "8f", 0.0883, 0.0312, 0.7872], ["O", "8f", 0.1592, 0.0262, 0.0133], ["O", "8f", 0.1639, 0.3658, 0.3674], ["O", "8f", 0.2234, 0.0637, 0.8225], ["N", "8f", 0.0948, 0.4855, 0.6068], ["H", "8f", -0.0024, 0.2912, 0.1148], ["H", "8f", 0.0111, 0.3424, 0.8726], ["H", "8f", 0.113, 0.2926, 0.5827], ["H", "8f", 0.1134, 0.4844, 0.2083], ["H", "8f", 0.1198, 0.3655, 0.0561], ["S", "8f", 0.1574, 0.0576, 0.3705]], "relaxed_in": "r²SCAN+rVV10", "starting_structure": "a measured one from the Crystallography Open Database"}, "ground_state": {"method": "r²SCAN+rVV10", "program": "our DFT code", "energy_above_hull_meV_per_atom": 52, "magnetic_order": "none"}, "run_times": {"this_property": ["Our DFT code, r²SCAN+rVV10 single point with Bader charges (52 atoms, 96 k-points): 35 s on 16 vCPUs (AMD EPYC)."]}}